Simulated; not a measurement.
{"material": "amorphous SiO₂/largely crystalline HfO₂ with an oxide layer of Eu, at 3.6×10¹⁴ cations/cm²", "family": "thinner and thicker dipole layers between amorphous silica and largely crystalline hafnia", "design": {"dopant": "Eu", "codopant": null, "share": 50, "cations": 4}, "added_cations_1e14_per_cm2": {"Eu": 3.63}, "method": "Learned potentials made this structure. NEP89 quenched the two films, and PET-MAD relaxed them, and then, with every mass set to 25 u, melted the middle of the stack at 5000 K, held it at 3200 K for 4.5 ps, cooled it to 1400 K in 9 ps and then to 100 K, and relaxed it. r²SCAN in VASP at 420 eV (PAW, Γ point, dipole correction) then relaxed it for up to 12 steps, towards 0.12 eV/Å. Atoms tagged 0 stayed where the potentials put them, and those tagged 2 moved as one body. A threshold shift is the vacuum step of a blank, which is the same stack with a layer of HfO₂, less this stack's. The learned potential is poor for open 4f shells, so it melted Y in place of Eu, and only the DFT relaxation tells the two apart. There Eu is trivalent, with its 4f electrons held in the core, so their levels are left out of the gap. Our DFT code has no PAW file of Eu, Gd or Yb with 4f in the core, so VASP calculated these cells. The undoped ones are our DFT code's. The blank's layer has as many cations as this one. What HSE06 adds to the blank is taken from a blank with eight. No cell was tested for whether bonds still join the silica to the hafnia.", "check_against_measurements": "At this dose the method failed its check. With La, Al and Y, mean shifts from the blank were 0.165 V off, where predicting no shift gives 0.166, though the three came out in the measured order. From the stack with no layer, which wasn't the check's zero, they were 0.05 V off. The measured values were interpolated or scaled from other doses, and the other elements and quantities are unchecked at this one. No measured shift was compared for Eu.", "limits": "There is no silicon channel, gate metal or fixed charge, and the layer was put at the interface by hand. The potentials have no explicit long-range electrostatics. PET-MAD's energies favour large dipoles more than r²SCAN's do, so it probably exaggerates differences between layers. The slab's free faces can set its gap. The melt's height is fixed by an assumed volume for each oxide, which the added thickness mostly repeats.", "note": "This is one small glass. Its step scatters from glass to glass by 0.6 to 1.2 V, depending on the layer, so only the mean of many is a prediction. A state's shares are of its weight inside VASP's PAW spheres, and another division would give other shares.", "zero_of_the_shifts": "The blank only adds HfO₂ to HfO₂, which should shift nothing, yet its vacuum step lies 0.21 ± 0.05 V from that of the stack with no layer, for an unknown cause. So the zero of these shifts is unsure by about that much, and those from the blank were mostly more negative than the measured ones.", "threshold_shift_of_all_cells_V": {"mean": -0.26, "standard_error": 0.078, "cells": 127, "mean_from_the_stack_with_no_layer": -0.049}, "r2SCAN": {"vacuum_step_hafnia_less_silica_eV": -0.536, "slab_gap_eV": 4.413, "highest_filled_state_shares": {"O": 0.92, "Si": 0.0, "Hf": 0.05, "Eu": 0.03}, "lowest_empty_state_shares": {"O": 0.19, "Si": 0.03, "Hf": 0.72, "Eu": 0.05}, "threshold_shift_V": 0.245, "largest_force_left_eV_per_angstrom": 0.348, "dopants": {"Eu": {"effective_coordination_number": 5.23, "oxygen_bond_angstrom": 2.292, "share_of_its_oxygens_on_Si": 0.35, "share_of_its_oxygens_on_Hf": 0.75}}, "Si_O_Si_bridges": 45, "oxygens_on_one_Si": 6, "O_O_bonds": 0}, "structure_from_the_learned_potentials": {"cell_angstrom": [10.5, 10.5, 27.0], "elements": "O O O O Si O O Si O Si O Si O O O O O Si Si O O Si Si Si O Si O O O Si O O O Si Si O O O Si O Si O O Si O Si O O Si O O O O O Si O O O O O O Si O Si Si O O O Si O O Si O O Hf O O O O O Hf O Hf Hf O O O Hf Hf O Hf Hf O O Hf Hf O O O O O O O O O Hf O O Hf Hf O O O O O O O Hf O O O Hf Hf Hf O Hf Hf O O O Hf O O O Hf O O O Hf O Hf O Hf O Eu Eu O Eu O O Eu O O O", "tags": "1110101011001110101010100111111101010000011100000000000110011100111100011122121222121121222221111111221212212122121121211121112222122112211121221111111111", "positions_angstrom": [[2.111, 7.063, 11.735], [8.721, 5.907, 9.143], [9.634, 1.87, 11.915], [5.884, 2.443, 5.331], [0.668, 1.456, 11.407], [0.564, 1.267, 5.246], [5.601, 3.774, 10.124], [8.22, 1.629, 8.131], [0.178, 5.51, 10.896], [4.485, 4.982, 10.089], [4.979, 0.571, 7.096], [3.121, 4.092, 7.514], [6.978, 2.086, 11.68], [7.994, 8.315, 9.588], [10.454, 8.12, 10.496], [8.508, 2.124, 5.091], [3.976, 9.37, 13.636], [9.2, 8.319, 5.708], [2.622, 7.644, 8.253], [8.0, 7.351, 5.102], [5.631, 1.089, 9.595], [5.835, 0.018, 8.349], [4.887, 8.113, 13.104], [1.862, 1.843, 8.608], [3.276, 1.653, 5.462], [4.766, 8.132, 9.997], [8.51, 2.103, 9.612], [3.502, 4.896, 8.835], [8.49, 6.814, 11.626], [1.036, 6.895, 10.58], [8.469, 4.188, 11.232], [1.682, 6.628, 9.097], [7.012, 6.582, 7.379], [9.063, 5.594, 10.709], [3.934, 6.487, 6.001], [3.27, 8.527, 9.452], [9.583, 1.3, 7.328], [5.411, 6.386, 5.306], [4.66, 1.943, 6.281], [0.157, 7.94, 5.059], [6.974, 6.236, 5.778], [8.743, 9.507, 12.034], [3.064, 2.255, 9.66], [8.412, 2.6, 11.12], [1.915, 0.639, 7.516], [9.534, 1.0, 5.724], [1.792, 3.168, 7.646], [2.84, 7.321, 5.141], [8.152, 7.243, 8.339], [7.395, 0.229, 7.943], [2.162, 9.77, 5.256], [4.149, 7.168, 7.442], [7.429, 4.682, 5.46], [3.195, 5.057, 6.226], [1.643, 8.293, 5.638], [4.419, 2.066, 11.77], [5.051, 6.488, 10.075], [9.048, 9.944, 5.457], [7.467, 2.858, 7.373], [5.068, 8.532, 11.511], [1.716, 2.636, 11.924], [5.665, 2.229, 10.717], [4.41, 3.12, 7.37], [1.981, 0.748, 5.871], [3.121, 2.851, 11.185], [0.733, 1.462, 9.763], [5.609, 9.029, 8.907], [0.942, 0.147, 12.267], [7.337, 3.072, 5.765], [9.196, 7.953, 7.311], [1.437, 8.235, 7.235], [8.894, 8.293, 10.994], [9.595, 0.918, 16.952], [3.985, 0.642, 18.004], [2.193, 0.554, 21.513], [0.44, 6.953, 21.937], [5.751, 3.321, 16.338], [2.196, 9.801, 19.929], [1.888, 0.868, 16.594], [5.694, 9.808, 19.925], [9.192, 0.556, 21.511], [5.693, 7.282, 20.126], [9.072, 9.658, 17.817], [5.693, 0.558, 21.51], [3.907, 5.925, 18.055], [4.197, 6.745, 13.577], [5.693, 2.031, 20.12], [7.633, 1.952, 16.654], [7.444, 8.395, 20.409], [7.444, 4.513, 21.882], [5.693, 5.808, 21.514], [0.445, 3.141, 20.411], [3.944, 4.512, 21.886], [0.286, 5.934, 17.368], [5.742, 4.776, 17.692], [9.562, 0.082, 13.613], [2.255, 3.432, 16.157], [3.891, 3.433, 18.235], [9.153, 8.215, 16.356], [0.492, 8.942, 18.232], [0.443, 4.511, 21.882], [9.194, 7.276, 20.116], [5.835, 0.918, 16.345], [7.446, 6.955, 21.936], [7.327, 8.57, 18.253], [7.444, 3.145, 20.408], [2.193, 7.274, 20.123], [7.935, 0.727, 14.685], [3.942, 8.393, 20.413], [9.22, 4.695, 17.801], [7.444, 9.763, 21.884], [0.442, 9.76, 21.88], [7.498, 3.327, 18.278], [2.193, 2.024, 20.122], [3.861, 1.316, 14.719], [3.929, 8.59, 18.271], [3.941, 6.954, 21.941], [4.011, 2.118, 16.556], [9.194, 2.027, 20.122], [7.606, 5.785, 17.42], [5.482, 6.104, 16.108], [2.185, 4.794, 17.664], [3.943, 3.144, 20.411], [3.956, 7.301, 16.575], [5.486, 8.837, 16.2], [2.322, 9.886, 17.84], [2.193, 5.804, 21.515], [5.693, 4.56, 19.927], [3.942, 1.704, 21.937], [3.944, 9.762, 21.886], [0.448, 2.284, 16.244], [7.442, 1.705, 21.935], [9.191, 9.804, 19.926], [6.353, 8.346, 13.807], [5.725, 9.994, 17.859], [9.194, 4.554, 19.925], [0.443, 1.702, 21.94], [0.503, 3.413, 18.223], [0.557, 7.52, 15.847], [2.415, 6.158, 15.962], [9.193, 5.807, 21.509], [0.44, 6.513, 14.254], [0.444, 8.39, 20.408], [2.195, 4.553, 19.93], [2.163, 10.444, 14.303], [7.162, 7.434, 15.824], [7.478, 0.555, 18.094], [2.279, 5.818, 13.415], [3.461, 4.468, 11.327], [2.353, 8.733, 16.121], [5.726, 0.056, 14.375], [0.192, 9.313, 14.586], [0.328, 1.546, 14.427], [9.156, 3.421, 16.203]]}, "structure_after_r2SCAN": {"cell_angstrom": [10.5, 10.5, 27.0], "elements": "O O O O Si O O Si O Si O Si O O O O O Si Si O O Si Si Si O Si O O O Si O O O Si Si O O O Si O Si O O Si O Si O O Si O O O O O Si O O O O O O Si O Si Si O O O Si O O Si O O Hf O O O O O Hf O Hf Hf O O O Hf Hf O Hf Hf O O Hf Hf O O O O O O O O O Hf O O Hf Hf O O O O O O O Hf O O O Hf Hf Hf O Hf Hf O O O Hf O O O Hf O O O Hf O Hf O Hf O Eu Eu O Eu O O Eu O O O", "tags": "1110101011001110101010100111111101010000011100000000000110011100111100011122121222121121222221111111221212212122121121211121112222122112211121221111111111", "positions_angstrom": [[2.189, 6.965, 11.67], [8.706, 5.907, 9.141], [9.65, 1.953, 11.861], [5.884, 2.443, 5.331], [0.665, 1.521, 11.339], [0.564, 1.267, 5.246], [5.649, 3.773, 10.05], [8.22, 1.629, 8.131], [0.161, 5.475, 10.87], [4.522, 4.98, 10.054], [4.979, 0.571, 7.096], [3.121, 4.092, 7.514], [6.973, 2.088, 11.684], [8.007, 8.328, 9.568], [10.486, 8.08, 10.496], [8.508, 2.124, 5.091], [4.096, 9.782, 13.333], [9.2, 8.319, 5.708], [2.608, 7.628, 8.246], [8.0, 7.351, 5.102], [5.645, 1.067, 9.595], [5.835, 0.018, 8.349], [4.912, 8.406, 13.068], [1.862, 1.843, 8.608], [3.276, 1.653, 5.462], [4.765, 8.104, 9.938], [8.451, 2.131, 9.609], [3.495, 4.879, 8.839], [8.497, 6.855, 11.616], [1.059, 6.842, 10.572], [8.396, 4.233, 11.237], [1.669, 6.595, 9.063], [7.012, 6.582, 7.379], [9.05, 5.616, 10.711], [3.934, 6.487, 6.001], [3.261, 8.517, 9.428], [9.583, 1.3, 7.328], [5.411, 6.386, 5.306], [4.66, 1.943, 6.281], [0.157, 7.94, 5.059], [6.974, 6.236, 5.778], [8.769, 9.595, 11.925], [3.08, 2.212, 9.656], [8.404, 2.65, 11.113], [1.915, 0.639, 7.516], [9.534, 1.0, 5.724], [1.792, 3.168, 7.646], [2.84, 7.321, 5.141], [8.152, 7.243, 8.339], [7.395, 0.229, 7.943], [2.162, 9.77, 5.256], [4.149, 7.168, 7.442], [7.429, 4.682, 5.46], [3.195, 5.057, 6.226], [1.643, 8.293, 5.638], [4.474, 2.049, 11.725], [5.1, 6.473, 9.994], [9.048, 9.944, 5.457], [7.467, 2.858, 7.373], [5.045, 8.491, 11.436], [1.745, 2.652, 11.882], [5.698, 2.252, 10.651], [4.41, 3.12, 7.37], [1.981, 0.748, 5.871], [3.158, 2.845, 11.169], [0.684, 1.559, 9.705], [5.604, 9.021, 8.86], [0.924, 0.156, 12.094], [7.337, 3.072, 5.765], [9.196, 7.953, 7.311], [1.437, 8.235, 7.235], [8.925, 8.326, 10.964], [9.68, 1.009, 16.685], [4.063, 0.694, 17.68], [2.238, 0.633, 21.175], [0.485, 7.031, 21.599], [5.847, 3.347, 16.049], [2.241, 9.88, 19.591], [1.984, 1.027, 16.348], [5.739, 9.887, 19.587], [9.237, 0.634, 21.173], [5.738, 7.36, 19.788], [9.115, 9.759, 17.52], [5.738, 0.637, 21.171], [3.982, 5.981, 17.728], [4.1, 7.209, 13.812], [5.738, 2.11, 19.781], [7.644, 2.045, 16.337], [7.489, 8.474, 20.071], [7.489, 4.591, 21.544], [5.738, 5.886, 21.176], [0.49, 3.219, 20.073], [3.989, 4.59, 21.548], [0.301, 6.023, 17.15], [5.799, 4.848, 17.382], [9.611, 0.188, 13.482], [2.251, 3.608, 15.847], [3.93, 3.502, 17.902], [9.191, 8.296, 16.114], [0.557, 9.007, 17.875], [0.488, 4.589, 21.544], [9.239, 7.355, 19.778], [5.831, 0.94, 15.923], [7.491, 7.034, 21.598], [7.394, 8.677, 17.966], [7.489, 3.223, 20.07], [2.238, 7.352, 19.785], [8.016, 0.996, 14.423], [3.987, 8.472, 20.075], [9.242, 4.778, 17.504], [7.488, 9.841, 21.546], [0.487, 9.839, 21.542], [7.551, 3.404, 17.972], [2.238, 2.102, 19.783], [3.841, 1.719, 14.37], [3.941, 8.655, 17.962], [3.986, 7.032, 21.603], [4.059, 2.197, 16.287], [9.239, 2.105, 19.783], [7.636, 5.855, 17.153], [5.528, 6.072, 15.78], [2.221, 4.909, 17.393], [3.988, 3.223, 20.073], [4.039, 7.361, 16.222], [5.527, 8.765, 16.001], [2.394, 9.968, 17.539], [2.238, 5.883, 21.176], [5.738, 4.638, 19.589], [3.988, 1.782, 21.599], [3.99, 9.84, 21.548], [0.481, 2.409, 16.014], [7.487, 1.784, 21.596], [9.236, 9.883, 19.588], [6.424, 8.676, 13.586], [5.772, 10.037, 17.504], [9.239, 4.632, 19.587], [0.488, 1.78, 21.602], [0.538, 3.492, 17.919], [0.589, 7.67, 15.686], [2.376, 6.294, 15.786], [9.238, 5.885, 21.17], [0.419, 6.607, 14.112], [0.489, 8.468, 20.07], [2.24, 4.631, 19.592], [2.206, 10.604, 14.131], [7.227, 7.491, 15.467], [7.496, 0.63, 17.703], [2.309, 5.794, 13.495], [3.557, 4.441, 11.316], [2.43, 8.855, 15.815], [5.774, 0.694, 13.724], [0.205, 9.428, 14.449], [0.379, 1.66, 14.194], [9.195, 3.51, 15.908]]}, "run_times": ["melt and quench of 2 cells with the learned potential PET-MAD, 64 runs (154 atoms): 1,886 to 5,614 s each on 4 vCPUs (AMD EPYC, Intel Xeon).", "r²SCAN relaxation in VASP, 127 runs (154 atoms): 874 to 3,984 s each on 16 vCPUs (AMD EPYC, Intel Xeon).", "HSE06 single point in VASP, 4 runs (154 atoms): 1,485 to 1,872 s each on 16 vCPUs (AMD EPYC, Intel Xeon)."]}